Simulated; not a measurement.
{"material": "V₃Sb on Ge(111)", "family": "metallic compounds on silicon and germanium", "design": {"semiconductor": "Ge", "face": "(111)", "contact": "V3Sb"}, "name": "V₃Sb on Ge(111)", "semiconductor": "Ge", "semiconductor_face": "(111)", "contact": "V3Sb", "contact_structure": "relaxed from COD 1538993", "contact_space_group": "Pm-3n", "spin": "none, so any magnetic order is left out", "terminating_element": null, "segregated_element": null, "method": "Periodic cells of alternating semiconductor and contact, each with two interfaces and its own orientation of the contact, which takes the strain. The learned potential PET-MAD chose each cell's endings and arrangement. Our DFT code then relaxed all but the semiconductor's middle in r²SCAN (PAW, 480 eV). A barrier joins r²SCAN's Fermi level to the bulk's HSE06 band edges through the electrostatic potential in that middle, with spin–orbit coupling in the valence edge. It and the interface energy are means of the cell's two interfaces. The interface energy is against the bulk semiconductor and the strained contact, whose strain energy is the learned potential's, at the chemical potentials given, which are in the middle of any range that is left free, and against the pure element for any added atoms. That with no reservoir has each cell at the potentials that favour it least, of those that the two crystals allow. A relaxation has settled once its forces are under 0.12 eV/Å and the next step promises under 0.03 eV, or once they are under 0.35 eV/Å and two steps have gained under 0.03 eV.", "check_against_measurements": {"summary": "This method failed its comparison with measurements on such contacts. Against published barriers of 12 compound contacts on Si and Ge, half of them sputtered nitrides and most with one reading, it was 0.30 eV off (root mean square). The difference between two contacts was 0.36 eV off, which is worse than the 0.26 eV of predicting none, and had the right sign in only 7 of 18 pairs that differ by 0.2 eV or more. Three of the nitrides, including the worst miss, had an amorphous layer at the interface, which the calculation lacks, but it fails without them too. SiGe and interface energies are unchecked. So these values are this method's, and aren't known to be a real contact's.", "properties": {}}, "known_limit": "In the comparison with measurements, six of the seven contacts on Ge whose electron barriers were calculated under 0.35 eV measure 0.49 to 0.60 eV. So a low calculated electron barrier on Ge, or a high one for holes, is probably not a real contact's.", "notes": ["every interface is clean and at 0 K; the search lets the outer 3 to 4 Å of each crystal mix, which for a reactive metal can take up most or all of the contact, as that may be only 11 Å thick", "the search is short and can miss the lowest arrangement, and the barriers have no image lowering or band bending", "the k-mesh is shifted to leave out the zone's centre, so states at a band's very edge aren't sampled; a negative barrier means that the Fermi level lies in the band, and its size is rough", "VASP supplied the band edges' small steps from the k-mesh to the true extrema, and the spin–orbit shift"], "caution": "Some of these results are doubtful; see the notes after them.", "electron_barrier_eV": 0.52, "hole_barrier_eV": 0.13, "hse06_band_gap_eV": 0.65, "interface_energy_J_per_m2": 1.06, "interface_energy_with_no_reservoir_J_per_m2": 1.2, "values_are": "means over the cells", "cells_without_a_result": 0, "barrier_standard_error_eV": 0.1, "barrier_standard_error_is": "from the 0.14 eV by which such a contact's cells usually scatter", "chemical_potentials_against_the_elements_eV": {"Ge": 0.0, "V": -0.19, "Sb": -0.56}, "cells": [{"contact_face": "(111)", "contact_strains_percent": [0.2, 0.2], "area_angstrom2": 41.8, "formula": "Ge47Sb8V28", "electron_barrier_eV": 0.58, "hole_barrier_eV": 0.08, "interface_energy_J_per_m2": 0.98, "rough_electron_barriers_at_the_semiconductors_upper_and_lower_faces_from_the_field_in_its_middle_eV": [0.77, 0.39], "k_mesh": [4, 4, 1], "largest_force_eV_per_angstrom": 0.113, "relaxation_settled": true, "thickest_mixed_layer_angstrom": 0.9, "contact_atoms": 36, "contact_atoms_over_3.6_angstrom_from_the_semiconductors": 21, "structure_from_the_learned_potential": {"lattice_angstrom": [[0.0, 6.951, 0.0], [-6.02, -3.476, 0.0], [-0.26, -2.324, 37.546]], "species": ["Sb", "V", "V", "V", "Sb", "V", "V", "V", "Ge", "V", "Ge", "Ge", "Ge", "Ge", "Ge", "Ge", "Ge", "Ge", "Ge", "Ge", "Ge", "Ge", "Ge", "Ge", "Ge", "Ge", "Ge", "Ge", "Ge", "Ge", "Ge", "Ge", "Ge", "Ge", "Ge", "Ge", "Ge", "Ge", "Ge", "Ge", "Ge", "Ge", "Ge", "Ge", "Ge", "Ge", "Ge", "Ge", "Ge", "Ge", "Ge", "Ge", "Ge", "Ge", "Ge", "Ge", "V", "V", "V", "Sb", "V", "V", "V", "Sb", "V", "V", "V", "Sb", "V", "V", "V", "Sb", "V", "V", "V", "Sb", "V", "V", "V", "Sb", "V", "V", "V"], "cartesian_positions_angstrom": [[-3.752, 4.618, -15.738], [-5.742, -0.627, -15.105], [-1.312, 5.511, -15.03], [-4.235, 2.039, -14.999], [-1.748, 1.16, -14.259], [-5.232, 3.8, -13.61], [-3.816, -0.663, -13.571], [-2.289, 3.752, -13.548], [-5.837, 1.132, -13.329], [-0.007, 2.313, -12.411], [-3.938, 2.394, -11.891], [-2.046, 5.724, -11.816], [-0.11, 0.213, -11.092], [-4.261, -0.007, -11.068], [-1.718, 3.325, -10.979], [-6.002, 3.472, -8.652], [-4.0, 0.003, -8.626], [-2.01, 3.476, -8.571], [-4.023, -2.309, -7.793], [-1.987, 1.146, -7.788], [-6.007, 1.164, -7.787], [-2.007, 1.158, -5.325], [-4.013, -2.317, -5.325], [0.0, 4.634, -5.325], [0.0, 2.317, -4.506], [-2.007, 5.793, -4.506], [-4.013, 2.317, -4.506], [0.0, 2.317, -2.048], [-2.007, -1.158, -2.048], [-4.013, 2.317, -2.048], [-4.013, 0.0, -1.229], [0.0, 6.951, -1.229], [-2.007, 3.476, -1.229], [-4.013, 0.0, 1.229], [0.0, 0.0, 1.229], [-2.007, 3.476, 1.229], [-2.007, 1.158, 2.048], [-4.013, 4.634, 2.048], [0.0, 4.634, 2.048], [-2.007, 1.158, 4.506], [-4.013, -2.317, 4.506], [0.0, 4.634, 4.506], [0.0, 2.317, 5.325], [-2.007, 5.793, 5.325], [-4.013, 2.317, 5.325], [-4.018, 2.317, 7.763], [-6.025, -1.16, 7.779], [-2.014, -1.16, 7.932], [-2.01, 3.399, 8.671], [-5.963, -3.439, 8.671], [-4.086, 0.037, 8.673], [-2.015, -1.163, 10.778], [-2.239, 3.119, 11.196], [-5.601, 3.455, 11.198], [-4.217, 0.367, 11.2], [-0.012, 2.312, 12.143], [-0.436, 4.928, 12.582], [-3.55, 4.848, 12.586], [-2.063, 0.634, 12.586], [-4.022, 2.314, 13.527], [-4.516, -0.345, 14.015], [-0.058, 0.594, 14.018], [-1.472, 3.216, 14.017], [-2.015, -1.164, 14.69], [-2.471, 1.415, 15.488], [-5.574, 1.42, 15.49], [-4.02, 4.104, 15.491], [-0.007, 2.313, 16.168], [-0.516, -0.297, 16.849], [-3.511, -0.297, 16.851], [-2.013, 4.058, 16.851], [-4.02, 2.312, 17.568], [-4.519, -2.033, 18.283], [-1.515, 1.441, 18.282], [-6.025, 0.578, 18.281], [-2.012, -1.166, 18.984], [-2.517, 3.187, 19.697], [-5.526, 3.186, 19.693], [-4.017, 0.568, 19.691], [-0.008, 2.326, 20.405], [-0.511, 4.933, 21.117], [-3.511, -2.035, 21.112], [-2.025, 0.563, 21.105]]}, "structure_relaxed_in_r2scan": {"lattice_angstrom": [[0.0, 6.951, 0.0], [-6.02, -3.476, 0.0], [-0.292, -2.337, 37.528]], "species": ["Sb", "V", "V", "V", "Sb", "V", "V", "V", "Ge", "V", "Ge", "Ge", "Ge", "Ge", "Ge", "Ge", "Ge", "Ge", "Ge", "Ge", "Ge", "Ge", "Ge", "Ge", "Ge", "Ge", "Ge", "Ge", "Ge", "Ge", "Ge", "Ge", "Ge", "Ge", "Ge", "Ge", "Ge", "Ge", "Ge", "Ge", "Ge", "Ge", "Ge", "Ge", "Ge", "Ge", "Ge", "Ge", "Ge", "Ge", "Ge", "Ge", "Ge", "Ge", "Ge", "Ge", "V", "V", "V", "Sb", "V", "V", "V", "Sb", "V", "V", "V", "Sb", "V", "V", "V", "Sb", "V", "V", "V", "Sb", "V", "V", "V", "Sb", "V", "V", "V"], "cartesian_positions_angstrom": [[-3.742, 4.612, -15.738], [-5.727, -0.63, -15.085], [-1.317, 5.494, -15.057], [-4.22, 2.056, -14.957], [-1.738, 1.137, -14.266], [-5.213, 3.836, -13.597], [-3.829, -0.655, -13.563], [-2.242, 3.719, -13.512], [-5.84, 1.16, -13.347], [-0.066, 2.326, -12.426], [-3.961, 2.389, -11.91], [-2.066, 5.723, -11.842], [-0.137, 0.23, -11.074], [-4.325, -0.021, -11.048], [-1.71, 3.292, -10.946], [-6.006, 3.469, -8.638], [-3.992, 0.013, -8.615], [-2.025, 3.494, -8.547], [-4.027, -2.302, -7.787], [-1.974, 1.156, -7.787], [-5.998, 1.156, -7.787], [-2.007, 1.158, -5.325], [-4.013, -2.317, -5.325], [0.0, 4.634, -5.325], [0.0, 2.317, -4.506], [-2.007, 5.793, -4.506], [-4.013, 2.317, -4.506], [0.0, 2.317, -2.048], [-2.007, -1.158, -2.048], [-4.013, 2.317, -2.048], [-4.013, 0.0, -1.229], [0.0, 6.951, -1.229], [-2.007, 3.476, -1.229], [-4.013, 0.0, 1.229], [0.0, 0.0, 1.229], [-2.007, 3.476, 1.229], [-2.007, 1.158, 2.048], [-4.013, 4.634, 2.048], [0.0, 4.634, 2.048], [-2.007, 1.158, 4.506], [-4.013, -2.317, 4.506], [0.0, 4.634, 4.506], [0.0, 2.317, 5.325], [-2.007, 5.793, 5.325], [-4.013, 2.317, 5.325], [-4.012, 2.315, 7.78], [-6.017, -1.164, 7.782], [-2.001, -1.164, 7.85], [-1.989, 3.423, 8.644], [-5.973, -3.453, 8.652], [-4.044, 0.004, 8.636], [-2.007, -1.176, 10.816], [-2.239, 3.175, 11.162], [-5.688, 3.432, 11.175], [-4.123, 0.31, 11.159], [-0.0, 2.337, 12.144], [-0.438, 4.958, 12.701], [-3.524, 4.833, 12.669], [-2.052, 0.628, 12.659], [-4.007, 2.315, 13.55], [-4.511, -0.311, 14.032], [-0.037, 0.605, 14.024], [-1.468, 3.221, 14.046], [-2.012, -1.148, 14.759], [-2.449, 1.419, 15.504], [-5.579, 1.401, 15.466], [-4.009, 4.119, 15.495], [0.004, 2.311, 16.203], [-0.514, -0.282, 16.895], [-3.52, -0.291, 16.873], [-2.018, 4.044, 16.846], [-4.023, 2.314, 17.57], [-4.52, -2.046, 18.311], [-1.534, 1.409, 18.283], [-6.017, 0.583, 18.308], [-2.021, -1.185, 19.0], [-2.529, 3.178, 19.718], [-5.552, 3.171, 19.676], [-4.033, 0.549, 19.662], [-0.014, 2.311, 20.405], [-0.511, 4.908, 21.14], [-3.528, -2.062, 21.116], [-2.025, 0.561, 21.134]]}}, {"contact_face": "(100)", "contact_strains_percent": [0.2, -3.6], "area_angstrom2": 69.7, "formula": "Ge74Sb15V51", "electron_barrier_eV": 0.47, "hole_barrier_eV": 0.18, "interface_energy_J_per_m2": 1.14, "depth_of_the_deepest_atom_whose_bonding_differs_from_the_bulks_angstrom": 4.1, "k_mesh": [4, 4, 1], "largest_force_eV_per_angstrom": 0.072, "relaxation_settled": true, "thickest_mixed_layer_angstrom": 0.4, "contact_atoms": 66, "contact_atoms_over_3.6_angstrom_from_the_semiconductors": 42, "structure_from_the_learned_potential": {"lattice_angstrom": [[0.0, 6.951, 0.0], [-10.033, -3.476, 0.0], [2.737, -0.082, 37.545]], "species": ["V", "V", "V", "V", "V", "V", "V", "V", "Sb", "V", "Sb", "Sb", "V", "V", "V", "Ge", "Ge", "Ge", "Ge", "Ge", "V", "Ge", "Ge", "Ge", "Ge", "Ge", "Ge", "Ge", "Ge", "Ge", "Ge", "Ge", "Ge", "Ge", "Ge", "Ge", "Ge", "Ge", "Ge", "Ge", "Ge", "Ge", "Ge", "Ge", "Ge", "Ge", "Ge", "Ge", "Ge", "Ge", "Ge", "Ge", "Ge", "Ge", "Ge", "Ge", "Ge", "Ge", "Ge", "Ge", "Ge", "Ge", "Ge", "Ge", "Ge", "Ge", "Ge", "Ge", "Ge", "Ge", "Ge", "Ge", "Ge", "Ge", "Ge", "Ge", "Ge", "Ge", "Ge", "Ge", "Ge", "Ge", "Ge", "Ge", "Ge", "Ge", "V", "V", "Ge", "Ge", "Ge", "Ge", "V", "V", "V", "Sb", "Sb", "Sb", "V", "V", "V", "V", "V", "V", "V", "V", "V", "V", "V", "V", "Sb", "Sb", "Sb", "V", "V", "V", "V", "V", "V", "V", "V", "V", "Sb", "Sb", "Sb", "V", "V", "V", "V", "V", "V", "V", "V", "V", "Sb", "Sb", "Sb", "V", "V", "V"], "cartesian_positions_angstrom": [[-0.869, 6.545, -15.884], [-4.185, 3.105, -15.89], [-7.509, -0.358, -15.897], [-5.105, -1.162, -14.802], [-3.368, 0.495, -14.748], [-6.712, 4.065, -14.752], [-0.02, 3.978, -14.697], [-8.467, 2.299, -14.707], [-9.273, -2.045, -14.746], [-1.788, 2.22, -14.665], [-5.912, 1.475, -14.616], [-2.586, 4.838, -14.561], [-0.676, 6.456, -13.438], [-7.4, -0.484, -13.39], [-4.036, 2.867, -13.049], [-5.438, 4.94, -12.479], [-9.098, 1.274, -12.451], [-2.596, 0.833, -12.422], [-7.934, 3.798, -12.417], [-0.99, 3.102, -12.319], [-5.15, 0.491, -12.287], [-0.168, 0.865, -11.256], [-5.929, 2.74, -11.11], [-7.313, 0.423, -10.997], [-2.874, 3.908, -10.95], [-3.695, -0.724, -10.757], [-10.045, -3.374, -8.82], [-5.973, 3.42, -8.687], [-7.981, 0.027, -8.659], [-2.092, 3.478, -8.648], [-3.973, -0.036, -8.447], [-0.022, 4.687, -7.914], [-8.007, -2.332, -7.868], [-1.964, 1.177, -7.782], [-6.006, 1.158, -7.746], [-4.035, 4.596, -7.708], [-8.027, -2.317, -5.325], [-4.013, 4.634, -5.325], [-6.02, 1.158, -5.325], [0.0, 4.634, -5.325], [-2.007, 1.158, -5.325], [-6.02, -1.158, -4.506], [-2.007, 5.793, -4.506], [-4.013, 2.317, -4.506], [-8.027, 2.317, -4.506], [0.0, 2.317, -4.506], [-6.02, -1.158, -2.048], [-2.007, 5.793, -2.048], [-4.013, 2.317, -2.048], [-8.027, 2.317, -2.048], [0.0, 2.317, -2.048], [-4.013, 0.0, -1.229], [0.0, 6.951, -1.229], [-2.007, 3.476, -1.229], [-6.02, 3.476, -1.229], [-8.027, 0.0, -1.229], [-4.013, 0.0, 1.229], [0.0, 6.951, 1.229], [-2.007, 3.476, 1.229], [-6.02, 3.476, 1.229], [-8.027, 0.0, 1.229], [-2.007, 1.158, 2.048], [-8.027, -2.317, 2.048], [0.0, 4.634, 2.048], [-4.013, 4.634, 2.048], [-6.02, 1.158, 2.048], [-2.007, 1.158, 4.506], [-8.027, -2.317, 4.506], [0.0, 4.634, 4.506], [-4.013, 4.634, 4.506], [-6.02, 1.158, 4.506], [0.0, 2.317, 5.325], [-6.02, -1.158, 5.325], [-8.027, 2.317, 5.325], [-2.007, 5.793, 5.325], [-4.013, 2.317, 5.325], [-10.064, -1.219, 7.683], [-7.979, 2.274, 7.776], [-6.029, -1.272, 7.843], [-4.077, 2.304, 7.797], [-2.069, 5.687, 7.914], [-8.072, -0.07, 8.498], [-10.032, 3.449, 8.545], [-4.126, -0.014, 8.791], [-1.923, 3.322, 8.86], [-6.06, 3.38, 8.918], [-3.814, 2.178, 10.425], [-2.337, 0.23, 10.634], [-8.918, 0.04, 10.788], [-6.328, 1.412, 10.776], [-9.883, -2.548, 10.804], [-3.158, 4.703, 10.85], [-1.456, 2.888, 11.474], [-4.655, -0.313, 11.513], [-8.095, 2.887, 11.804], [-6.433, 4.799, 12.766], [-9.93, 1.309, 13.026], [-3.134, 1.328, 12.975], [-9.004, -1.354, 12.978], [-7.313, 0.43, 12.953], [-5.663, 2.17, 13.048], [-2.394, 5.676, 13.042], [-3.931, 3.883, 13.044], [-0.628, 0.42, 13.069], [-8.126, 3.029, 14.126], [-1.466, 2.997, 14.203], [-4.794, -0.45, 14.164], [-7.267, -1.328, 15.364], [-3.945, 2.163, 15.457], [-0.604, 5.645, 15.505], [-6.487, 1.274, 15.447], [-3.134, 4.758, 15.477], [-9.802, -2.195, 15.468], [-5.679, 3.888, 15.378], [-2.325, 0.409, 15.449], [-9.017, 0.402, 15.444], [-8.151, 3.006, 16.696], [-4.803, -0.441, 16.665], [-1.454, 3.017, 16.675], [-5.668, 2.159, 17.913], [-2.313, 5.641, 17.914], [-9.005, -1.318, 17.923], [-6.471, 4.756, 17.878], [-3.124, 1.28, 17.934], [-9.816, 1.268, 17.948], [-3.944, 3.872, 17.918], [-0.588, 0.396, 17.924], [-7.278, 0.401, 17.916], [-8.142, 3.024, 19.149], [-4.819, -0.451, 19.152], [-1.457, 3.012, 19.191], [-7.298, -1.302, 20.337], [-3.944, 2.172, 20.393], [-0.592, 5.63, 20.42], [-6.478, 1.284, 20.388], [-3.131, 4.76, 20.348], [-9.814, -2.198, 20.384], [-5.67, 3.887, 20.378], [-2.332, 0.418, 20.447], [-9.026, 0.411, 20.454]]}, "structure_relaxed_in_r2scan": {"lattice_angstrom": [[0.0, 6.951, 0.0], [-10.033, -3.476, 0.0], [2.714, -0.031, 37.519]], "species": ["V", "V", "V", "V", "V", "V", "V", "V", "Sb", "V", "Sb", "Sb", "V", "V", "V", "Ge", "Ge", "Ge", "Ge", "Ge", "V", "Ge", "Ge", "Ge", "Ge", "Ge", "Ge", "Ge", "Ge", "Ge", "Ge", "Ge", "Ge", "Ge", "Ge", "Ge", "Ge", "Ge", "Ge", "Ge", "Ge", "Ge", "Ge", "Ge", "Ge", "Ge", "Ge", "Ge", "Ge", "Ge", "Ge", "Ge", "Ge", "Ge", "Ge", "Ge", "Ge", "Ge", "Ge", "Ge", "Ge", "Ge", "Ge", "Ge", "Ge", "Ge", "Ge", "Ge", "Ge", "Ge", "Ge", "Ge", "Ge", "Ge", "Ge", "Ge", "Ge", "Ge", "Ge", "Ge", "Ge", "Ge", "Ge", "Ge", "Ge", "Ge", "V", "V", "Ge", "Ge", "Ge", "Ge", "V", "V", "V", "Sb", "Sb", "Sb", "V", "V", "V", "V", "V", "V", "V", "V", "V", "V", "V", "V", "Sb", "Sb", "Sb", "V", "V", "V", "V", "V", "V", "V", "V", "V", "Sb", "Sb", "Sb", "V", "V", "V", "V", "V", "V", "V", "V", "V", "Sb", "Sb", "Sb", "V", "V", "V"], "cartesian_positions_angstrom": [[-0.872, 6.525, -15.861], [-4.188, 3.068, -15.85], [-7.519, -0.402, -15.856], [-5.084, -1.206, -14.74], [-3.387, 0.443, -14.755], [-6.702, 4.015, -14.733], [-0.028, 3.915, -14.645], [-8.463, 2.313, -14.668], [-9.279, -2.078, -14.721], [-1.791, 2.192, -14.641], [-5.933, 1.431, -14.605], [-2.558, 4.811, -14.553], [-0.651, 6.432, -13.365], [-7.427, -0.483, -13.357], [-4.083, 2.887, -13.091], [-5.416, 4.948, -12.449], [-9.108, 1.237, -12.418], [-2.614, 0.795, -12.448], [-7.939, 3.834, -12.377], [-0.972, 3.047, -12.271], [-5.136, 0.488, -12.283], [-0.16, 0.836, -11.211], [-5.91, 2.745, -11.089], [-7.323, 0.376, -10.978], [-2.86, 3.908, -10.962], [-3.662, -0.724, -10.728], [-10.05, -3.354, -8.77], [-5.99, 3.444, -8.673], [-7.994, 0.043, -8.631], [-2.09, 3.494, -8.644], [-3.987, -0.018, -8.428], [-0.028, 4.695, -7.91], [-8.005, -2.32, -7.856], [-1.98, 1.193, -7.774], [-6.016, 1.176, -7.743], [-4.035, 4.598, -7.71], [-8.027, -2.317, -5.325], [-4.013, 4.634, -5.325], [-6.02, 1.158, -5.325], [0.0, 4.634, -5.325], [-2.007, 1.158, -5.325], [-6.02, -1.158, -4.506], [-2.007, 5.793, -4.506], [-4.013, 2.317, -4.506], [-8.027, 2.317, -4.506], [0.0, 2.317, -4.506], [-6.02, -1.158, -2.048], [-2.007, 5.793, -2.048], [-4.013, 2.317, -2.048], [-8.027, 2.317, -2.048], [0.0, 2.317, -2.048], [-4.013, 0.0, -1.229], [0.0, 6.951, -1.229], [-2.007, 3.476, -1.229], [-6.02, 3.476, -1.229], [-8.027, 0.0, -1.229], [-4.013, 0.0, 1.229], [0.0, 6.951, 1.229], [-2.007, 3.476, 1.229], [-6.02, 3.476, 1.229], [-8.027, 0.0, 1.229], [-2.007, 1.158, 2.048], [-8.027, -2.317, 2.048], [0.0, 4.634, 2.048], [-4.013, 4.634, 2.048], [-6.02, 1.158, 2.048], [-2.007, 1.158, 4.506], [-8.027, -2.317, 4.506], [0.0, 4.634, 4.506], [-4.013, 4.634, 4.506], [-6.02, 1.158, 4.506], [0.0, 2.317, 5.325], [-6.02, -1.158, 5.325], [-8.027, 2.317, 5.325], [-2.007, 5.793, 5.325], [-4.013, 2.317, 5.325], [-10.04, -1.279, 7.674], [-7.895, 2.233, 7.773], [-5.982, -1.28, 7.87], [-3.962, 2.269, 7.784], [-2.009, 5.662, 7.902], [-8.058, -0.12, 8.47], [-9.928, 3.399, 8.575], [-4.045, -0.034, 8.832], [-1.852, 3.307, 8.85], [-5.946, 3.35, 8.862], [-3.84, 2.218, 10.409], [-2.25, 0.108, 10.707], [-8.841, 0.019, 10.777], [-6.319, 1.44, 10.778], [-9.91, -2.45, 10.813], [-3.313, 4.693, 10.838], [-1.527, 2.926, 11.42], [-4.691, -0.303, 11.497], [-8.148, 2.908, 11.735], [-6.48, 4.799, 12.768], [-9.954, 1.308, 12.987], [-3.166, 1.339, 12.958], [-9.028, -1.32, 12.986], [-7.336, 0.428, 12.954], [-5.695, 2.207, 13.047], [-2.426, 5.694, 13.007], [-3.964, 3.88, 13.063], [-0.667, 0.414, 13.059], [-8.178, 3.037, 14.104], [-1.496, 3.026, 14.183], [-4.849, -0.44, 14.144], [-7.295, -1.326, 15.371], [-3.97, 2.169, 15.435], [-0.625, 5.63, 15.485], [-6.515, 1.299, 15.45], [-3.161, 4.785, 15.471], [-9.837, -2.176, 15.463], [-5.705, 3.928, 15.368], [-2.349, 0.447, 15.429], [-9.043, 0.439, 15.414], [-8.179, 3.027, 16.679], [-4.836, -0.419, 16.669], [-1.487, 3.036, 16.676], [-5.688, 2.169, 17.913], [-2.332, 5.649, 17.906], [-9.022, -1.306, 17.918], [-6.485, 4.759, 17.872], [-3.142, 1.283, 17.923], [-9.827, 1.276, 17.936], [-3.953, 3.869, 17.91], [-0.603, 0.4, 17.911], [-7.288, 0.404, 17.919], [-8.163, 3.037, 19.147], [-4.849, -0.435, 19.145], [-1.485, 3.029, 19.167], [-7.319, -1.302, 20.332], [-3.966, 2.174, 20.386], [-0.618, 5.628, 20.404], [-6.496, 1.302, 20.399], [-3.15, 4.782, 20.344], [-9.837, -2.176, 20.366], [-5.684, 3.92, 20.39], [-2.344, 0.454, 20.444], [-9.036, 0.448, 20.451]]}}], "notes_on_the_results": {"notes": ["at hole barriers under 0.02 eV the Fermi level is inside r²SCAN's own valence band, whose holes may hold the barrier up", "the search could add or remove atoms at the chemical potentials given, as if from a reservoir, and the interface energy includes what that gained; had the two crystals been their only source, with pure elements left over, the same cells would give 1.20 J/m², or less if those elements reacted in turn"]}, "run_times": ["structure search with the learned potential PET-MAD, 2 runs (83 to 140 atoms): 526 to 791 s each on 16 vCPUs (AMD EPYC).", "r²SCAN relaxation in our DFT code, 2 runs (83 to 140 atoms): 117 to 228 s each on 16 vCPUs (AMD EPYC, Intel Xeon).", "r²SCAN single point in our DFT code (83 atoms): 240 s on 16 vCPUs (AMD EPYC).", "r²SCAN single point in our DFT code (140 atoms): 237 s on 16 vCPUs (AMD EPYC)."]}